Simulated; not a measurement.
{"formula": "MoSeS", "space_group": "R3m", "property": "Pockels effect", "method": {"name": "r²SCAN perturbation theory for χ⁽²⁾, the Raman tensors and the Born charges, and r²SCAN+rVV10 finite displacements for the vibrations at Γ, in a clamped cell at 0 K and at low optical frequency", "program": "The DFT code, with our own scripts for combining those by Veithen, Gonze and Ghosez's formula", "known_error": "In our tests on three crystals whose gaps in r²SCAN are under 1.5 eV, CdSe's r was 0.9 times the measured one, GaAs's 1.4 times, and CuCl's had the wrong sign."}, "notes": ["r is in Voigt's notation, with x along a and z along c. Symmetry gives the entries that aren't listed, and all change sign in the inverted crystal.", "Each largest value is over all polarisations of the light and directions of the field. The field's sense, which isn't given, is the one that makes r positive, and its parts' signs follow that.", "A field E changes the refractive index n by −n³rE/2."], "caution": "The crystal's structure or ground state is in some doubt; see the notes after the results.", "structure": {"cell": {"a": 3.24, "c": 19.014}, "sites": [["Mo", "3a", 0, 0, 0], ["Se", "3a", 0, 0, 0.4223], ["S", "3a", 0, 0, 0.2534]], "relaxed_in": "r²SCAN+rVV10", "starting_structure": "a calculated one from the Open Quantum Materials Database"}, "values": {"largest_r_pm_per_V": 3.56, "largest_n3r_pm_per_V": 59.1, "largest_n3r_over_the_permittivity_along_the_field_pm_per_V": 9.0, "of_the_largest_r": {"light_polarised": "along c", "field": "along c", "electrons_part_pm_per_V": 3.17, "ions_part_pm_per_V": 0.39, "clamped_permittivity_along_the_field": 6.56, "vibrations_that_give_most": [{"frequency_cm-1": 296, "part_pm_per_V": 0.51, "kinetic_energy": "61% on Se, 22% on Mo and 18% on S"}, {"frequency_cm-1": 442, "part_pm_per_V": -0.12, "kinetic_energy": "67% on S and 32% on Mo"}]}, "r_pm_per_V": {"r33": -3.56, "r22": 0.14, "r13": -0.04, "r51": -0.01}, "electrons_parts_pm_per_V": {"r33": -3.17, "r22": 0.02, "r13": 0.02, "r51": 0.04}, "ions_parts_pm_per_V": {"r33": -0.39, "r22": 0.12, "r13": -0.06, "r51": -0.05}, "refractive_indices_for_light_polarised": {"across c": 3.955, "along c": 2.551}}, "ground_state": {"method": "r²SCAN+rVV10", "program": "dft", "energy_above_hull_meV_per_atom": 7, "magnetic_order": "none"}, "notes_on_the_results": {"notes": ["The electrons' response keeps r²SCAN's own gap, which is about 1.1 eV on its k-mesh, though a mesh can miss the band edges. The cell is clamped, as above its acoustic resonances, so the part that a piezoelectric strain adds is left out.", "The product n³r is largest for about the same light and field as r.", "The ratio of n³r to the clamped permittivity along the field is largest for about the same light and field as r.", "The remaining notes are on the crystal's structure and ground state.", "At its size, the gap in r²SCAN+rVV10 is typically 20 to 40% too narrow, by our tests, and can be under half the real one."]}, "run_times": {"this_property": ["r²SCAN DFPT Raman tensors and χ⁽²⁾ with their ground state (3 atoms, 7×7×7 k-mesh, 9×9×9 k-mesh for the density and further k-points of its own for the field's response): 43 s on 16 vCPUs (AMD EPYC).", "r²SCAN+rVV10 finite-difference Γ-point phonons with their ground state (3 atoms, 338 k-points): 30 s on 4 vCPUs (AMD EPYC).", "r²SCAN DFPT permittivity and Born charges with their ground state (3 atoms, 338 k-points, further k-points of its own for the field's response): 17 s on 4 vCPUs (AMD EPYC).", "Together these used 15 vCPU-minutes."]}}